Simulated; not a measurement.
{"what": "The passage of one Sb atom through monolayer 1H-WSe₂ with two neighbouring empty Se columns.", "series": ["Metals through monolayer 1H-WSe₂ with two neighbouring empty Se columns (the metal changes)", "Sb through openings in monolayer 1H-WSe₂ (the opening changes)"], "method": "Plane-wave PAW DFT in our DFT code, with a smooth cutoff about 450 eV, Gaussian smearing of 0.01 eV, a dipole correction and a search for lower electronic states at each minimum and top. Structures, and every value that names no other method, are from r²SCAN+rVV10 on Γ alone, at its own lattice constant. The values of HSE06+rVV10, rev-vdW-DF2, RPBE are single points at those structures, and not their own minima or saddles. HSE06's rVV10 has our DFT code's own fitted damping. RPBE has no dispersion. Each value under energies includes the change that r²SCAN+rVV10 gave on a Γ-centred 3×3 k-mesh. The periodic cell is neutral, with one guest, and the sheet free-standing, with no substrate, metal film or field. Energies are static, with no zero-point or thermal terms, and with collinear spin and no spin–orbit coupling.", "search": "The learned potential PET-MAD-S 1.6 proposed the structures: it dropped the atom on up to ten spots of each face (or of one, where they're alike) and put it at 16 random places in the sheet, all within 3.1 Å of the defect's middle, and relaxed 13 ways through, of which 2 had their minima relaxed in DFT. The minima and tops given here were then relaxed in r²SCAN+rVV10, with every atom free and the cell fixed, the tops by a climbing elastic band. The atom was also dropped into the widest channel in r²SCAN+rVV10 itself. The path is the lowest over all those hops, which may be joined through copies by symmetry. Hops that looked far lower than the highest weren't climbed. No path was tried on which the atom stays behind in place of one of the sheet's, so a lower route may exist.", "lab_check": "The barriers are unchecked, as we found no measured one for a metal's passage through a known opening. Against related measurements, mostly on supported sheets or bulk crystals, r²SCAN+rVV10 missed two of our marks. Taking a top under the free atom's energy plus 0.3 eV as passable, it gave 4 of 5 reported outcomes (3 of them inferred with DFT's help), but not the only one that was blocked, Au at bilayer silica. For K on graphene it gave a binding 46% (0.46 eV) stronger, and a height just over 7% lower, than those on graphite, against marks of 25% and 7%. It met our marks on 6 bond lengths in graphene's holes (1.2% off on average; 4 are EXAFS fits of N-doped carbon powders) and on adatoms' sites and magnetism (5 of 6 right, but not Co's site).", "known_errors": "The search can miss a lower path or minimum. A second one, with other random starts and twice the effort, moved 5 of 58 random cases' barriers by over 0.1 eV: one down by 0.4 eV (53%), and four up by 8 to 14%. Another learned potential led DFT to a barrier over 0.1 eV lower in 2 of 27 (by 4 to 5%), and to such a deeper minimum in 1 of 28 (by 7% of its binding). Cells about twice as large moved 10 barriers by 0.05 eV on average (1.5% of their mean, but 45% of the smallest), and their binding energies by up to 7%, though the cases that depend most on the k-mesh weren't among them. In 4 cases VASP, on the same structures, differed by up to 0.02 eV in the barrier (at most 8%) and up to 0.13 eV in the binding energy (29% of that one).", "definitions": "A minimum counts if the guest has pulled none of the sheet's atoms from its place and lies within 3.9 Å of the defect's axis, or else only where no other was found. A landing is the lowest such one that an atom dropped from that side relaxed into, which can lie within the sheet, or at which the proposed paths stopped at over 2.2 Å from the middle on that side, if the way from there has the same top. A barrier is the path's top over that landing, so it leaves out the energy to get away again afterwards. The binding energy is the free atom's and the empty sheet's, less that of the deepest minimum that counts, which needn't lie on the path. A height is over the sheet's middle plane, as that lies about the atom. The solid metal is rhombohedral Sb.", "empty_sheet": {"cell": "W27Se50", "unstrained_lattice_constant_A": 3.299, "faces_are_alike": true, "widest_straight_channel_radius_to_the_nuclei_A": 1.65, "cell_moment_muB": {"r²SCAN+rVV10": 0.0, "HSE06+rVV10": 0.0, "rev-vdW-DF2": 0.0, "RPBE": 0.0}, "highest_filled_and_lowest_empty_level_from_the_upper_vacuum_eV": {"r²SCAN+rVV10": [-5.37, -4.51], "HSE06+rVV10": [-5.61, -4.37]}, "about": "This is the lowest form that was found from starts near the plain cut. One whose atoms have hopped to other sites could be lower.", "largest_move_as_the_opening_relaxed_A": 0.38}, "free_atom_moment_muB": {"r²SCAN+rVV10": 3.0, "HSE06+rVV10": 3.0, "rev-vdW-DF2": 3.0, "RPBE": 3.0}, "outcome": "In r²SCAN+rVV10 the opening holds the atom 3.0 eV more tightly than the perfect sheet does, so getting away costs more than passing.", "energies": {"barrier_from_above_eV": {"r²SCAN+rVV10": 1.61, "HSE06+rVV10": 1.25, "rev-vdW-DF2": 1.85, "RPBE": 2.11}, "binding_energy_eV": {"r²SCAN+rVV10": 3.23, "HSE06+rVV10": 3.69, "rev-vdW-DF2": 3.26, "RPBE": 2.29}, "top_over_the_free_atom_eV": {"r²SCAN+rVV10": -1.62, "HSE06+rVV10": -2.45, "rev-vdW-DF2": -1.41, "RPBE": -0.18}, "deepest_minimum_over_the_solid_metal_eV": {"r²SCAN+rVV10": -0.44}, "top_over_the_solid_metal_eV": {"r²SCAN+rVV10": 1.17}, "deepest_minimum_over_an_adatom_on_the_perfect_sheet_eV": {"r²SCAN+rVV10": -2.98, "HSE06+rVV10": -3.38, "rev-vdW-DF2": -2.96, "RPBE": -2.37}, "top_over_an_adatom_on_the_perfect_sheet_eV": {"r²SCAN+rVV10": -1.37, "HSE06+rVV10": -2.14, "rev-vdW-DF2": -1.11, "RPBE": -0.26}}, "agreement": {"barrier_from_above": "The 4 functionals span 0.86 eV (53% of r²SCAN+rVV10's value), and agree on the sign.", "binding_energy": "The 4 functionals span 1.40 eV (43% of r²SCAN+rVV10's value), and agree on the sign.", "top_over_the_free_atom": "The 4 functionals span 2.27 eV (140% of r²SCAN+rVV10's value), and agree on the sign."}, "rates": {"about": "log₁₀ of the passages a second of an atom at the upper landing, by Arrhenius's law with an assumed, and not calculated, attempt frequency of 10¹³ per second. It leaves out getting away on the far side, and the atom's leaving by easier ways.", "at_100_C": {"r²SCAN+rVV10": -8.7, "HSE06+rVV10": -3.9, "rev-vdW-DF2": -12.0, "RPBE": -15.5, "spread_in_decades": 11.6}, "at_400_C": {"r²SCAN+rVV10": 0.9, "HSE06+rVV10": 3.6, "rev-vdW-DF2": -0.9, "RPBE": -2.8, "spread_in_decades": 6.4}}, "landing_from_above": {"height_A": 2.14, "nearest_neighbours_A": {"W": [2.74, 2.76, 2.86]}, "guest_hirshfeld_moment_muB": 0.24, "guest_bader_charge_e": 0.05, "largest_move_of_a_sheet_atom_A": 0.31, "cell_moment_muB": {"r²SCAN+rVV10": 1.0, "HSE06+rVV10": 1.0, "rev-vdW-DF2": 1.0, "RPBE": 1.0}, "highest_filled_and_lowest_empty_level_from_the_upper_vacuum_eV": {"r²SCAN+rVV10": [-5.25, -4.92], "HSE06+rVV10": [-5.47, -4.87]}}, "top_of_the_path": {"height_A": 0.64, "nearest_neighbours_A": {"W": [2.54, 2.6, 2.61]}, "guest_hirshfeld_moment_muB": 0.05, "guest_bader_charge_e": -0.24, "sheet_bonds_opened": ["W–W from 2.80 to 4.70 Å"], "sheet_bonds_made": ["Se–W from 4.11 to 2.63 Å", "Se–W from 4.11 to 2.76 Å"], "largest_move_of_a_sheet_atom_A": 1.45, "cell_moment_muB": {"r²SCAN+rVV10": 1.0, "HSE06+rVV10": 1.0, "rev-vdW-DF2": 1.0, "RPBE": 1.0}, "highest_filled_and_lowest_empty_level_from_the_upper_vacuum_eV": {"r²SCAN+rVV10": [-4.91, -4.45], "HSE06+rVV10": [-5.21, -4.36]}, "energy_of_bending_the_sheet_alone_eV": 3.43}, "path": {"about": "From above to below, in r²SCAN+rVV10, without the finer mesh. Energies count from the landing from above, and the images' include the smearing's entropy.", "steps": [{"minimum_eV": 0.0, "height_A": 2.14, "nearest_neighbours_A": {"W": [2.74, 2.76, 2.86]}}, {"hop": "climbed", "top_eV": 1.55, "images_height_A": [2.14, 1.71, 1.26, 0.64, -0.03, -0.63, -1.29, -1.68, -2.14], "images_eV": [0.0, 0.68, 1.37, 1.55, 1.33, 1.55, 1.37, 0.69, 0.0], "images_cell_moment_muB": [1.0, 1.0, 1.0, 1.0, 1.0, 1.0, 1.0, 1.0, 1.0], "its_dips_relaxed": [{"minimum_eV": 1.33, "height_A": -0.0, "nearest_neighbours_A": {"W": [2.5, 2.57, 2.6]}}]}, {"minimum_eV": 0.0, "height_A": -2.14, "nearest_neighbours_A": {"W": [2.74, 2.76, 2.86]}}], "crosses_this_far_from_the_axis_A": 0.9, "higher_paths_tops_eV": [2.47]}, "structures": {"about": "Cartesian positions in Å, from r²SCAN+rVV10, of the guest and of 24 of the sheet's atoms about its way.", "cell": [[14.846, 8.572, 0.0], [-14.846, 8.572, 0.0], [0.0, 0.0, 17.0]], "empty": ["W 4.07 -3.30 0.00", "W 2.13 -0.62 0.00", "Se 3.93 -1.40 1.64", "Se 3.93 -1.40 -1.64", "Se -3.95 1.44 1.66", "Se -3.95 1.44 -1.66", "W -0.66 -0.38 0.00", "W -2.23 2.23 0.00", "Se -2.43 4.16 1.64", "W 0.53 2.15 0.00", "Se 2.18 1.26 1.67", "Se 2.18 1.26 -1.67", "Se 0.76 4.10 1.64", "Se 0.76 4.10 -1.64", "W 3.99 2.30 0.00", "W -2.34 -3.18 0.00", "Se -0.73 -4.14 1.66", "Se -0.73 -4.14 -1.66", "W 0.82 -3.04 0.00", "Se 2.39 -4.18 1.64", "Se 2.39 -4.18 -1.64", "W -3.93 -0.43 0.00", "Se -2.17 -1.25 1.72", "Se -2.17 -1.25 -1.72"], "landing_from_above": ["Sb 0.64 -1.21 2.20", "W 4.09 -3.31 0.04", "W 2.26 -0.60 0.07", "Se 4.06 -1.40 1.68", "Se 3.97 -1.42 -1.62", "Se -4.01 1.44 1.65", "Se -3.96 1.45 -1.66", "W -0.83 -0.15 0.12", "W -2.25 2.24 0.03", "Se -2.44 4.17 1.67", "W 0.56 2.21 0.06", "Se 2.35 1.39 1.67", "Se 2.19 1.28 -1.62", "Se 0.78 4.15 1.68", "Se 0.76 4.10 -1.62", "W 4.04 2.34 -0.03", "W -2.39 -3.23 0.03", "Se -0.78 -4.21 1.68", "Se -0.73 -4.14 -1.61", "W 0.87 -3.13 0.09", "Se 2.44 -4.25 1.70", "Se 2.42 -4.19 -1.61", "W -4.04 -0.44 -0.02", "Se -2.41 -1.28 1.72", "Se -2.21 -1.28 -1.62"], "top_of_the_path": ["Sb 0.27 -0.99 0.70", "W 4.15 -3.34 0.02", "W 2.69 -0.64 0.03", "Se 4.21 -1.47 1.75", "Se 4.16 -1.51 -1.75", "Se -3.80 1.40 1.65", "Se -3.80 1.39 -1.56", "W -1.91 0.35 0.16", "W -2.27 2.79 0.02", "Se -2.42 4.48 1.78", "W 0.42 2.47 0.01", "Se 2.25 1.39 1.60", "Se 2.17 1.29 -1.59", "Se 0.76 4.26 1.68", "Se 0.76 4.23 -1.69", "W 4.01 2.31 -0.03", "W -2.44 -3.38 0.06", "Se -0.76 -4.29 1.71", "Se -0.72 -4.19 -1.61", "W 1.00 -3.40 0.08", "Se 2.56 -4.32 1.75", "Se 2.54 -4.27 -1.68", "W -4.33 -0.66 0.03", "Se -2.66 -1.50 1.78", "Se -2.43 -1.41 -1.57"]}, "run_times": ["relaxation with r²SCAN+rVV10 in our DFT code (3 atoms): 8 s on 8 vCPUs (AMD EPYC).", "starting structures, relaxed by the learned potential PET-MAD-S 1.6 (77 atoms): 65 s on 4 vCPUs (AMD EPYC).", "r²SCAN+rVV10 relaxations in our DFT code, with searches for lower electronic states, 22 runs (77 to 78 atoms): 145 to 1,188 s each on 16 vCPUs (AMD EPYC, Intel Xeon).", "a search for resting places and paths, by the learned potential PET-MAD-S 1.6 (78 atoms): 883 s on 8 vCPUs (Intel Xeon).", "r²SCAN+rVV10 climbing elastic band in our DFT code, with a search for lower electronic states at its top, 2 runs (78 atoms): 5,183 to 5,273 s each on 16 vCPUs (Intel Xeon).", "single points in our DFT code, with searches for lower electronic states, by r²SCAN+rVV10, rev-vdW-DF2, RPBE, 4 runs (1 to 78 atoms): 48 to 1,597 s each on 16 vCPUs (AMD EPYC, Intel Xeon).", "HSE06+rVV10 single point in our DFT code, started from r²SCAN+rVV10's, with searches for lower electronic states, 2 runs (78 atoms): 48 to 57 s each on one H100.", "single points in our DFT code, with searches for lower electronic states, by r²SCAN+rVV10 (77 atoms): 294 s on 16 vCPUs (AMD EPYC).", "HSE06+rVV10 single point in our DFT code, started from r²SCAN+rVV10's, with searches for lower electronic states, 2 runs (1 to 77 atoms): 15 to 48 s each on one H200.", "r²SCAN+rVV10 relaxation of the solid metal in our DFT code (2 atoms): 16 s on 8 vCPUs (AMD EPYC)."]}